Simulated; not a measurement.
{"formula": "C16H17F3N2O2", "space_group": "P-1", "property": "relaxed structure and formation energy", "method": {"name": "r²SCAN+rVV10", "program": "dft", "known_error": "On molecular and organic crystals with hydrogen in our tests, none with a Hubbard U, it put 14 formation energies 0.1 eV per atom below their measured enthalpies, and made volumes 5% too small, on average. Its competing phases and elements may have used any of our builds. Put on one zero, their energies agreed within 0.13 meV per atom in nine of ten, but about one magnetic run in fifty ended in another state."}, "notes": ["The hull is built from a list of measured and predicted phases of these elements, in the same method. Most of those were relaxed by a learned potential and then loosely by DFT, which in a few left the potential's cell as it was.", "The formation energy leaves out zero-point energy, which matters with so much hydrogen.", "The cohesive energy is relative to free atoms, and not to free molecules.", "An organic compound can lie far above the hull and still keep, since its bonds change only over high barriers.", "The groups are judged by their atoms' distances, and leave out bonds to metals.", "A label such as C1 counts that element's sites, in the structure's order.", "The formation energy is relative to graphite, H₂ molecules, O₂ molecules, N₂ molecules and F₂ molecules.", "Our list of phases has no other structure of this formula, so none was compared.", "In a crystal of molecules, the gap in r²SCAN+rVV10 was typically 35 to 45% narrower than by G₀W₀ in our tests."], "values": {"formation_energy_eV_per_atom": -0.262, "energy_above_hull_meV_per_atom": 311, "cohesive_energy_eV_per_atom": 4.79, "band_gap_eV": 2.53, "gap_is_direct": false, "least_direct_gap_eV": 2.54, "density_g_per_cm3": 1.51, "volume_Å3_per_atom": 9.0, "magnetic_order": "none", "covalent_groups_of_non_metals_per_formula_unit": {"C16H17F3N2O2": 1}, "dimensions_of_bonding": 0, "is_polar": false, "nearest_neighbours_Å": {"C–H": 1.08, "C–O": 1.23, "C–N": 1.3, "N–N": 1.32, "C–C": 1.34, "C–F": 1.35}, "neighbours": {"C1 and C3": "3 C at 1.34 to 1.50 Å", "C2, C4, C8, C9, C13 and C15": "1 H at 1.08 Å and 2 C at 1.34 to 1.49 Å (C–C–C 120 to 123°)", "C5": "3 F (2 at 1.35 and 1 at 1.36 Å) and 1 C at 1.50 Å", "C6": "1 O at 1.23 Å and 2 C at 1.47 and 1.49 Å", "C7 and C14": "2 H at 1.08 to 1.10 Å (108° apart), 1 N at 1.47 Å and 1 C at 1.51 to 1.52 Å (N–C–C 110 to 111°)", "C10": "1 N at 1.30 Å and 2 C at 1.47 and 1.50 Å", "C11": "3 H at 1.09 Å and 1 C at 1.50 Å", "C12 and C16": "2 H at 1.09 to 1.10 Å (109° apart), 1 O at 1.42 Å and 1 C at 1.51 to 1.52 Å (O–C–C 111 to 112°)", "H1, H2, H3, H4, H5, H6, H7, H8, H9, H10, H11, H12, H13, H14, H15, H16 and H17": "1 C at 1.08 to 1.10 Å", "O1": "1 C at 1.23 Å", "O2": "2 C at 1.42 Å (109° apart)", "N1": "1 C at 1.30 Å and 1 N at 1.32 Å (C–N–N 125°)", "N2": "1 N at 1.32 Å and 2 C at 1.47 Å", "F1, F2 and F3": "1 C at 1.35 to 1.36 Å"}, "lowest_mixture_of_other_formulas": [{"formula": "C", "share_of_atoms": 0.375}, {"formula": "NH4HF2", "space_group": "Pmna", "share_of_atoms": 0.2, "formation_energy_eV_per_atom": -1.183, "structure_is_from": "the Materials Project"}, {"formula": "H2O", "space_group": "R-3", "share_of_atoms": 0.15, "formation_energy_eV_per_atom": -1.067, "structure_is_from": "the Materials Project"}, {"formula": "NH4F", "space_group": "P-43m", "share_of_atoms": 0.15, "formation_energy_eV_per_atom": -0.962, "structure_is_from": "our own calculations"}, {"formula": "CH4", "space_group": "I-43m", "share_of_atoms": 0.125, "formation_energy_eV_per_atom": -0.258, "structure_is_from": "the Materials Project"}], "energy_above_that_mixture_meV_per_atom": 311}, "structure": {"cell": {"a": 8.929, "b": 9.39, "c": 10.172, "alpha": 74.4, "beta": 87.4, "gamma": 61.73}, "sites": [["C", "2i", 0.0532, 0.155, 0.2285], ["C", "2i", 0.0867, 0.1715, 0.0914], ["C", "2i", 0.1159, 0.8184, 0.7266], ["C", "2i", 0.1843, 0.1041, 0.3283], ["C", "2i", 0.1571, 0.9544, 0.731], ["C", "2i", 0.1945, 0.5537, 0.6654], ["C", "2i", 0.2191, 0.5261, 0.2449], ["C", "2i", 0.2203, 0.6979, 0.6698], ["C", "2i", 0.2489, 0.1406, 0.0549], ["C", "2i", 0.2417, 0.4931, 0.5432], ["C", "2i", 0.2374, 0.3355, 0.5446], ["C", "2i", 0.3013, 0.4936, 0.1146], ["C", "2i", 0.347, 0.07, 0.2917], ["C", "2i", 0.3505, 0.7039, 0.2386], ["C", "2i", 0.3797, 0.0882, 0.1549], ["C", "2i", 0.428, 0.6603, 0.1104], ["H", "2i", 0.0151, 0.7903, 0.9854], ["H", "2i", 0.0879, 0.6311, 0.2206], ["H", "2i", 0.1579, 0.0898, 0.4347], ["H", "2i", 0.1206, 0.3583, 0.4921], ["H", "2i", 0.2126, 0.4146, 0.3038], ["H", "2i", 0.2206, 0.4741, 0.0517], ["H", "2i", 0.2299, 0.8226, 0.21], ["H", "2i", 0.244, 0.2663, 0.6511], ["H", "2i", 0.2717, 0.1603, 0.9475], ["H", "2i", 0.3325, 0.6998, 0.6264], ["H", "2i", 0.3457, 0.2573, 0.4964], ["H", "2i", 0.427, 0.3802, 0.1409], ["H", "2i", 0.4485, 0.0288, 0.37], ["H", "2i", 0.4358, 0.7191, 0.3001], ["H", "2i", 0.4408, 0.7662, 0.0449], ["H", "2i", 0.4455, 0.4517, 0.8651], ["H", "2i", 0.5067, 0.0626, 0.1268], ["O", "2i", 0.1351, 0.4892, 0.7598], ["O", "2i", 0.3203, 0.6321, 0.0341], ["N", "2i", 0.2865, 0.5866, 0.4486], ["N", "2i", 0.3175, 0.5702, 0.3237], ["F", "2i", 0.0394, 0.1061, 0.6498], ["F", "2i", 0.1571, 0.9745, 0.8572], ["F", "2i", 0.3104, 0.9289, 0.6871]], "relaxed_in": "r²SCAN+rVV10", "before_relaxation": {"source": "a measured one from the Crystallography Open Database", "space_group": "P-1", "cell": {"a": 9.075, "b": 9.616, "c": 10.5, "alpha": 75.02, "beta": 84.11, "gamma": 61.97}, "sites": [["C", "2i", 0.0415, 0.1588, 0.2285], ["C", "2i", 0.0811, 0.1737, 0.0963], ["C", "2i", 0.1297, 0.8108, 0.7251], ["C", "2i", 0.1657, 0.1093, 0.3216], ["C", "2i", 0.1758, 0.9407, 0.7283], ["C", "2i", 0.2046, 0.5492, 0.6685], ["C", "2i", 0.21, 0.5299, 0.2578], ["C", "2i", 0.2345, 0.688, 0.6736], ["C", "2i", 0.2428, 0.1421, 0.0585], ["C", "2i", 0.2466, 0.4925, 0.545], ["C", "2i", 0.2515, 0.3331, 0.5485], ["C", "2i", 0.2826, 0.4997, 0.1254], ["C", "2i", 0.3268, 0.0762, 0.2828], ["C", "2i", 0.3476, 0.6965, 0.2426], ["C", "2i", 0.3653, 0.0921, 0.151], ["C", "2i", 0.4148, 0.6588, 0.1118], ["H", "2i", 0.002, 0.7945, 0.9682], ["H", "2i", 0.097, 0.6237, 0.245], ["H", "2i", 0.1397, 0.0981, 0.4125], ["H", "2i", 0.1461, 0.353, 0.5124], ["H", "2i", 0.2003, 0.4336, 0.3116], ["H", "2i", 0.2073, 0.4804, 0.0785], ["H", "2i", 0.2411, 0.7984, 0.2284], ["H", "2i", 0.2675, 0.2688, 0.6398], ["H", "2i", 0.2691, 0.1553, 0.9676], ["H", "2i", 0.3349, 0.6883, 0.6376], ["H", "2i", 0.3441, 0.2737, 0.4954], ["H", "2i", 0.3918, 0.4008, 0.1395], ["H", "2i", 0.411, 0.0425, 0.347], ["H", "2i", 0.428, 0.712, 0.287], ["H", "2i", 0.4311, 0.7503, 0.0556], ["H", "2i", 0.4752, 0.4391, 0.874], ["H", "2i", 0.4761, 0.0684, 0.1243], ["O", "2i", 0.15, 0.4839, 0.7629], ["O", "2i", 0.3046, 0.6322, 0.0459], ["N", "2i", 0.2822, 0.5878, 0.451], ["N", "2i", 0.3197, 0.5628, 0.3267], ["F", "2i", 0.0684, 0.0853, 0.6561], ["F", "2i", 0.1735, 0.9621, 0.8489], ["F", "2i", 0.3261, 0.9146, 0.6796]]}}, "measured": ["Measured at 198 K: a = 9.075 Å, b = 9.616 Å, c = 10.500 Å, α = 75.02°, β = 84.11° and γ = 61.97° (Journal of Organic Chemistry, 2009; COD 4024577). The relaxed volume is 7.8% smaller. In the measured cell, the relaxed fractional coordinates put every atom but H within 0.25 Å of its measured place, and every H within 0.39 Å. A measured place of H is often rough, above all where it was found with X-rays, which hardly see H and put it too near the atom that it is bonded to."], "notes_on_the_results": {"notes": ["DFT reaches this structure both by itself and after a learned potential has taken the relaxation's first steps. No distortion of lower symmetry was looked for, except any that an order of spins or orbitals brings, so the crystal may be unstable against one.", "Its volume ends 8% smaller than in the measured structure from which it began. The calculation leaves out thermal and zero-point expansion.", "The strongest bonds, judged by their lengths, form separate C₁₆H₁₇O₂N₂F₃ groups, and the shortest contact between those is H–H at 2.23 Å. Between atoms other than H it is O–F at 2.90 Å.", "The NH₄F in the mixture lies 11 meV per atom below a measured form, which is in space group P6_3mc (COD 2107259).", "No moments survive from a start with parallel spins.", "The band gap is indirect, from the zone-boundary point k = (0.5, 0, −0.5) to Γ. The least direct gap lies at Γ. Here k is in the reciprocal axes of the conventional cell."]}, "run_times": {"relaxation_and_ground_state": ["The learned potential PET-MAD, first guess at the structure, which DFT may not use (80 atoms): 70 s on 4 vCPUs (AMD EPYC).", "r²SCAN+rVV10 single point, 2 runs (80 atoms, 18 k-points, spin-polarised): 27 to 29 s each on 16 vCPUs (Intel Xeon).", "r²SCAN+rVV10 relaxation, 5 runs (80 atoms): from 16 s (18 k-points, 2 steps) to 39 s (8 k-points, 14 steps) on 16 vCPUs, summing to 2.0 min.", "r²SCAN+rVV10 single point with band energies, 2 runs (80 atoms, 18 k-points): 9 s (bands at 14 k-points) and 43 s (bands at 64 k-points) on 16 vCPUs.", "Together these used 66 vCPU-minutes."]}}